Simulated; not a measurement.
{"formula": "ZrTi2SnC", "space_group": "P4/mmm", "property": "Bader charges", "method": {"name": "r²SCAN, with Bader's analysis of the density", "program": "our DFT code", "known_error": "In our tests on over 100 crystals, our DFT code's and VASP's mean charges of an element differed by 0.01 e in the median, and by about 0.3 e at most, in perchlorates, where our DFT code's match a calculation with all the electrons."}, "notes": ["A Bader charge is not an oxidation state: in a salt it's usually smaller, and in an alloy it also counts how the atoms share the space.", "Our own script averages the atoms' charges, and gives any maximum of the density on a bond between two like atoms of a non-metal or metalloid to those atoms.", "Electrons between the atoms, as in an electride, count as an atom's unless the density has a maximum there.", "The values leave out spin–orbit coupling."], "caution": "The crystal's structure or ground state is in some doubt; see the notes after the results.", "structure": {"cell": {"a": 4.223, "c": 4.64}, "sites": [["Zr", "1a", 0, 0, 0], ["Ti", "2e", 0, 0.5, 0.5], ["Sn", "1c", 0.5, 0.5, 0], ["C", "1b", 0, 0, 0.5]], "relaxed_in": "r²SCAN", "starting_structure": "a calculated one from the Alexandria database"}, "values": {"mean_charges_e": {"Zr": 1.37, "Ti": 1.24, "Sn": -1.58, "C": -2.27}, "mean_basin_volumes_Å3": {"Zr": 14.8, "Ti": 11.8, "Sn": 30.1, "C": 14.3}}, "ground_state": {"method": "r²SCAN", "program": "our DFT code", "energy_above_hull_meV_per_atom": 97, "magnetic_order": "antiferromagnetic"}, "notes_on_the_results": {"notes": ["The remaining notes are on the crystal's structure and ground state.", "Only some starts reach its moments, and DFT often gives such a metal moments that the real one lacks, so this one's may not be real."]}, "run_times": {"this_property": ["Our DFT code, r²SCAN single point with Bader charges (10 atoms, 504 k-points, spin-polarised): 39 s on 16 vCPUs (AMD EPYC)."]}}